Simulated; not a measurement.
{"formula": "Cs2KMg2F7", "space_group": "I4/mmm", "property": "refractive index and optical absorption", "method": {"name": "r²SCAN by independent particles, moved to HSE06's gap, without excitons, local fields, phonons or spin–orbit coupling", "program": "dft", "known_error": "In our tests on 54 crystals with direct gaps over 1.2 eV, it missed the refractive index measured below the gap by 3% on average, while Abbe numbers were about a quarter too high, and absorption near the edge was often only half the measured."}, "notes": ["The onsets rest on HSE06's gap, which is too narrow in such halides, and leave out excitons, which lower a real edge and so take back part of that error. In our tests on five, that gap lay from 1.5 eV under the measured edge of absorption to 0.3 above it.", "Coordinates of k are in the reciprocal axes of the conventional cell.", "The remaining notes are on the crystal's structure and ground state.", "The gap of a halide in r²SCAN is typically 25 to 35% too narrow, by our tests."], "values": {"refractive_index_at_long_wavelengths": 1.49, "electronic_permittivity": 2.22, "refractive_index_at_589_nm": 1.5, "refractive_index_at_589_nm_by_polarisation": {"across c": 1.5, "along c": 1.49}, "birefringence_at_long_wavelengths": 0.002, "birefringence_at_589_nm": 0.003, "abbe_number": 95, "onset_of_direct_absorption_at_1_per_μm_eV": 8.98, "onset_above_band_gap_eV": 0.35, "onset_of_direct_absorption_at_10_per_μm_eV": 9.32, "direct_absorption_at_589_nm_per_μm": 0, "efficiency_of_an_ideal_solar_cell_0.5_μm_thick_by_direct_absorption_percent": 0.0}, "structure": {"cell": {"a": 4.094, "c": 22.824}, "sites": [["Cs", "4e", 0, 0, 0.1848], ["K", "2a", 0, 0, 0], ["Mg", "4e", 0, 0, 0.414], ["F", "2b", 0, 0, 0.5], ["F", "4e", 0, 0, 0.327], ["F", "8g", 0, 0.5, 0.0854]], "relaxed_in": "r²SCAN", "starting_structure": "a calculated one, made by putting other elements into a structure from the Materials Project or the Crystallography Open Database and relaxing it with the learned potential PET-OMat"}, "ground_state": {"method": "r²SCAN", "program": "dft", "energy_above_hull_meV_per_atom": 8, "magnetic_order": "none"}, "notes_on_the_results": {"notes": ["Every transition is moved up by 1.24 eV, which makes the least direct gap 8.84 eV, as in HSE06. The band gap in HSE06 is 8.63 eV, and without phonons nothing is absorbed between the two.", "The transition across r²SCAN's least direct gap, at the zone-boundary point k = (0, 0, 1), is forbidden or nearly so: its Kane energy 2|p|²/m is under 0.01 eV. The first transition at that point whose mean Kane energy is 1 eV or more lies 0.44 eV higher.", "Some polarisation reaches 1 per μm at 8.97 eV, and at 9.08 eV all of them do, a spread of 0.12 eV. By axis, it is first reached at 8.97 eV across c and 9.08 eV along c.", "Up to 16 eV, the mean ε₂, smoothed by 0.1 eV, has peaks of 0.75 at 9.9 eV and 3.8 at 14.2 eV."]}, "run_times": {"this_property": ["HSE06 single point with band energies (12 atoms, 25 k-points, bands at 4 k-points): 9 s on 16 vCPUs (Intel Xeon 6975P-C).", "r²SCAN single point with independent-particle optics (12 atoms, 100 k-points, 50-point k-mesh for the optics, 97 bands, k·p interpolation between the k-points): 34 s on 4 vCPUs (Intel Xeon).", "r²SCAN single point with independent-particle optics (12 atoms, 100 k-points, 1 k-point for the optics, 32 empty bands): 10 s on 4 vCPUs (Intel Xeon).", "Together these used 5.3 vCPU-minutes."]}}